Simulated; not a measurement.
{"material": "amorphous Ge₂₅Se₆₃Te₁₂", "family": "infrared chalcogenide glasses", "design": {"base": "Se", "second": "Te", "second_percent": 12, "third": "Ge", "third_percent": 25, "fourth": null, "fourth_percent": 0}, "nominal_atomic_percent": {"Ge": 25.0, "Se": 63.0, "Te": 12.0}, "method": "One cell of this glass, which learned potentials quenched from the melt and DFT then relaxed. One cell's values scatter about the glass's. The melts were cooled under a load, which was chosen to bring six trial glasses near their measured densities. So fast a quench leaves more disorder than a real glass has, and the composition may really crystallise or unmix. VASP then calculated the cells in r²SCAN+rVV10 at one k-point, without spin. A cell counts as relaxed if no force is over 0.15 eV/Å. A learned potential proposes how the ions follow a strain or a field, and directions in which it slides are pinned. That can leave one cell's modulus a fifth too high. The moduli are Voigt's averages, an upper bound. Neighbours are counted within 0.4 Å of the sum of their covalent radii but not across four-membered rings, and their means are over the atoms. The mean bond length averages each kind of bond's median. The formation energy is from the elements' crystals and molecules, whose runs had their own cutoff and k-meshes, with no correction. The electrons' responses are plain r²SCAN's. The spectrum is of independent electrons on a finer mesh, with the empty bands raised by HSE06's shift. Tauc's line is fitted where α is 100,000 to 400,000 per cm. The index is at 1550 nm, from that spectrum alone. The index leaves out the defects' absorption, below the Tauc gap or under 0.25 eV in r²SCAN. A nearly gapless cell's index can be a fifth from the others'.", "check_against_measurements": {"summary": "Against measurements on chalcogenide films and glasses, this method's mean error, and its root-mean-square error in a change, were: density 3% low and 4% (32 cases, and 1 with no value); Young's modulus 14% low and 20% (32 cases); index 7% high and 11% (18 cases); dielectric constant κ 4% high and 24% (8 cases, and 2 with no value); Tauc gap 22% low and 29% (27 cases). Over amorphous materials of all sorts, they were 1% high and 2% for 50 bond lengths, and 1% high and 13% for 53 coordination numbers. Between like materials the Tauc gap did no better than predicting no change. There were too few cases to judge dielectric constant κ. No formation energy or thermal conductivity was compared.", "properties": {"density": {"bar": "met", "least_change_taken_as_resolved": "10%"}, "Young's modulus": {"bar": "missed, with an error in a change of 20%, against a bar of 13% and 44% for predicting no change", "least_change_taken_as_resolved": "22%"}, "refractive index": {"bar": "missed, with an error in a change of 11%, against a bar of 3.5% and 22% for predicting no change", "least_change_taken_as_resolved": "13%"}, "mean bond length": {"bar": "missed, with an error in a change of 2.7% among films, against a bar of 2% and 22% for predicting no change", "least_change_taken_as_resolved": "4%"}, "mean coordination number": {"bar": "missed, with an error in a change of 13% (15% among films), against a bar of 10% and 69% for predicting no change", "least_change_taken_as_resolved": "17%"}}, "failed": {"Tauc gap, between like materials": "an error in a change of 29%, against a bar of 9% and 24% for predicting no change"}}, "atoms_in_the_cell": {"Ge": 25, "Se": 63, "Te": 12}, "density_g_per_cm3": 4.466, "youngs_modulus_gpa": 15.75, "mean_coordination": 2.52, "mean_bond_length_angstrom": 2.421, "formation_energy_ev_per_atom": -0.119, "bulk_modulus_gpa": 12.966, "shear_modulus_gpa": 6.069, "failures": [], "structure_from_the_learned_potential": {"cubic_cell_side_angstrom": 14.624, "positions_angstrom": {"Ge": [[3.136, 4.85, 3.497], [5.075, 8.624, 11.577], [4.962, 2.448, 11.438], [7.76, 8.028, 9.14], [2.331, 9.238, 9.073], [2.005, 1.35, 3.713], [8.646, 1.218, 8.314], [13.595, 7.178, 14.316], [2.554, 7.457, 6.084], [9.127, 5.683, 1.534], [8.115, 0.334, 0.162], [9.809, 12.847, 12.354], [6.535, 13.592, 7.914], [12.266, 3.44, 9.176], [8.354, 7.404, 12.749], [11.924, 1.404, 6.341], [13.518, 14.197, 3.359], [3.621, 0.571, 9.473], [3.31, 13.235, 3.479], [0.005, 6.423, 8.081], [0.713, 2.085, 11.206], [10.956, 9.695, 13.91], [9.986, 14.584, 3.806], [6.648, 4.595, 2.985], [7.771, 5.788, 6.548]], "Se": [[13.043, 14.031, 5.689], [11.047, 5.994, 2.896], [4.402, 0.146, 11.667], [9.649, 5.752, 13.842], [2.281, 5.746, 7.696], [1.387, 1.336, 13.387], [6.496, 9.828, 10.088], [14.499, 1.636, 2.701], [14.197, 12.059, 2.603], [9.366, 11.992, 10.162], [0.031, 8.735, 8.718], [1.115, 5.226, 2.347], [9.394, 7.155, 10.642], [4.172, 13.466, 7.951], [7.829, 12.843, 13.731], [2.622, 3.177, 5.106], [13.569, 5.449, 9.9], [5.354, 12.497, 4.484], [11.061, 9.212, 1.571], [4.476, 10.196, 13.279], [10.157, 0.535, 11.921], [12.268, 11.682, 7.892], [9.3, 12.809, 5.547], [11.531, 14.128, 2.066], [8.348, 7.81, 5.431], [10.269, 11.004, 4.476], [3.205, 7.579, 10.562], [7.379, 0.634, 6.385], [2.196, 11.457, 9.919], [8.445, 3.467, 1.952], [9.401, 8.585, 7.438], [4.858, 9.961, 2.314], [8.578, 9.592, 13.629], [13.499, 3.011, 7.042], [7.283, 6.863, 2.463], [10.91, 0.538, 8.34], [4.695, 2.671, 9.092], [10.161, 1.352, 14.109], [5.224, 8.729, 0.4], [1.309, 7.306, 13.764], [4.113, 6.817, 4.414], [12.175, 4.136, 2.099], [1.806, 7.316, 1.426], [8.334, 3.429, 9.102], [6.222, 1.726, 14.341], [6.082, 6.707, 12.61], [11.679, 11.925, 13.463], [1.065, 11.945, 13.404], [0.364, 11.029, 11.374], [1.53, 4.339, 11.153], [1.939, 14.131, 5.192], [7.09, 2.837, 12.438], [7.457, 14.547, 9.916], [7.85, 0.155, 2.552], [13.03, 1.963, 11.059], [1.276, 0.668, 9.353], [0.516, 8.092, 5.003], [10.384, 2.177, 4.725], [3.562, 9.385, 7.039], [4.638, 4.116, 1.823], [6.252, 6.449, 8.274], [3.579, 0.555, 2.117], [12.334, 8.257, 12.598]], "Te": [[13.128, 4.599, 14.348], [6.534, 12.063, 2.285], [2.063, 11.246, 2.304], [6.42, 3.878, 5.444], [9.942, 4.739, 7.667], [12.361, 10.216, 5.882], [13.702, 6.073, 5.663], [14.336, 14.097, 13.685], [3.453, 4.085, 12.809], [7.406, 11.319, 7.187], [13.554, 8.653, 1.827], [11.195, 10.257, 9.763]]}}, "structure_relaxed_by_dft": {"cubic_cell_side_angstrom": 14.572, "positions_angstrom": {"Ge": [[3.226, 4.979, 3.522], [5.02, 8.419, 11.694], [4.804, 2.315, 11.287], [7.749, 7.976, 9.311], [2.538, 9.201, 9.133], [2.189, 1.446, 3.689], [8.417, 1.103, 8.138], [13.435, 7.179, 14.318], [2.649, 7.672, 5.993], [9.29, 5.556, 1.591], [7.849, 0.255, 0.002], [9.595, 12.548, 12.499], [6.42, 13.359, 7.816], [12.404, 3.736, 8.73], [8.288, 7.214, 12.876], [11.75, 1.459, 6.064], [13.612, 14.413, 3.194], [3.457, 0.367, 9.373], [3.445, 13.228, 3.468], [14.47, 6.844, 7.811], [0.536, 2.083, 10.888], [10.664, 9.569, 14.159], [10.1, 14.345, 3.595], [6.709, 4.655, 2.992], [7.824, 5.895, 6.578]], "Se": [[13.043, 14.111, 5.5], [11.34, 5.484, 2.787], [4.146, 0.052, 11.617], [9.72, 5.602, 13.825], [2.058, 5.897, 7.448], [0.781, 1.311, 13.125], [6.458, 9.74, 10.301], [0.063, 1.977, 2.822], [14.42, 12.44, 2.183], [9.567, 11.076, 10.655], [0.17, 9.005, 8.794], [1.104, 5.36, 2.571], [9.368, 7.063, 10.771], [4.075, 13.072, 8.004], [7.406, 12.784, 13.429], [2.967, 3.208, 5.083], [13.325, 5.778, 9.567], [5.49, 12.448, 4.395], [10.874, 8.857, 1.819], [4.167, 9.861, 13.388], [10.204, 0.164, 11.766], [12.35, 12.306, 8.084], [9.158, 12.529, 5.583], [11.731, 0.004, 1.777], [8.783, 7.915, 5.662], [10.522, 10.85, 4.748], [3.326, 7.341, 10.414], [7.137, 0.463, 6.235], [2.59, 11.213, 10.404], [8.376, 3.388, 1.906], [9.601, 8.447, 7.808], [4.976, 9.832, 2.47], [8.296, 9.315, 13.944], [13.321, 3.225, 6.589], [7.579, 6.871, 2.624], [10.763, 0.744, 8.154], [4.549, 2.447, 8.913], [9.896, 1.241, 13.829], [5.134, 8.499, 0.568], [1.228, 7.298, 13.799], [4.253, 6.931, 4.424], [11.891, 3.601, 1.533], [1.71, 7.416, 1.523], [8.088, 3.317, 8.978], [6.016, 1.773, 14.225], [6.04, 6.457, 12.625], [11.145, 11.9, 14.183], [0.674, 11.962, 13.535], [0.664, 10.517, 11.716], [1.49, 4.272, 10.835], [2.123, 14.204, 5.196], [6.947, 2.693, 12.256], [7.458, 14.251, 9.756], [7.852, 0.049, 2.38], [12.744, 2.196, 10.531], [1.103, 0.55, 9.123], [0.749, 8.705, 4.952], [10.192, 2.117, 4.463], [3.745, 9.481, 7.102], [4.693, 4.348, 1.779], [6.25, 6.499, 8.253], [3.648, 0.549, 2.024], [12.147, 8.394, 12.688]], "Te": [[13.442, 4.563, 14.217], [6.562, 11.988, 2.128], [2.179, 11.172, 2.543], [6.46, 3.981, 5.48], [9.918, 4.359, 7.596], [12.411, 10.305, 6.51], [13.486, 6.98, 5.398], [13.713, 13.937, 12.949], [3.251, 3.946, 12.622], [7.407, 11.096, 7.114], [13.429, 8.562, 1.956], [12.108, 11.161, 10.331]]}}, "run_times": ["melt and quench on a learned NEP in LAMMPS, and an anneal on PET-MAD-S 1.6, 6 runs (100 atoms): 994 to 1,171 s each on 4 vCPUs (AMD EPYC).", "r²SCAN+rVV10 relaxation in VASP, 6 runs (100 atoms): 483 to 2,038 s each on 16 vCPUs (AMD EPYC, Intel Xeon).", "r²SCAN response to a field in VASP, 4 runs (100 atoms): 1,156 to 2,540 s each on 16 vCPUs (AMD EPYC, Intel Xeon).", "r²SCAN+rVV10 force constants in VASP, 4 runs (100 atoms): 408 to 561 s each on 16 vCPUs (Intel Xeon).", "r²SCAN+rVV10 elastic constants in VASP, 6 runs (100 atoms): 883 to 1,771 s each on 16 vCPUs (AMD EPYC, Intel Xeon).", "HSE06 levels in VASP, 4 runs (100 atoms): 169 to 260 s each on 16 vCPUs (AMD EPYC, Intel Xeon).", "r²SCAN optical spectrum in VASP, 4 runs (100 atoms): 390 to 1,005 s each on 16 vCPUs (AMD EPYC, Intel Xeon)."]}